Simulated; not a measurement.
{"material": "amorphous SiO₂/largely crystalline HfO₂ with an oxide layer of 75% Al and 25% Zr", "family": "dipole layers between amorphous silica and largely crystalline hafnia", "design": {"dopant": "Al", "codopant": "Zr", "share": 25}, "added_cations_1e14_per_cm2": {"Al": 5.44, "Zr": 1.81}, "method": "Learned potentials made this structure. NEP89 quenched the two films, and PET-MAD relaxed them, and then, with every mass set to 25 u, melted the middle of the stack at 5000 K, held it at 3200 K for 4.5 ps, cooled it to 1400 K in 9 ps and then to 100 K, and relaxed it. r²SCAN at 500 eV (PAW, Γ point, dipole correction) then relaxed it for up to 12 steps, towards 0.12 eV/Å. Atoms tagged 0 stayed where the potentials put them, and those tagged 2 moved as one body. The undoped stacks' and crystalline oxides' values were calculated beforehand in the DFT code, with the same PAW files. A threshold shift is the vacuum step of a blank, which is the same stack with a layer of HfO₂, less this stack's.", "check_against_measurements": "This method missed its check: for six elements, differences between mean shifts were 0.32 V off, where 0.25 was allowed and predicting no change gives 0.44. That supports a large change's direction, and not its size. The other quantities are unchecked. Measured with Al alone, in other stacks: +40 mV for each 10¹⁴/cm² (Suarez-Segovia et al., IEEE Electron Device Letters), and +0.12 V for 0.56 nm of its oxide (Zheng et al., IEEE Transactions on Electron Devices, 2022). No measured shift was compared for Zr.", "limits": "There is no silicon channel, gate metal or fixed charge, and the layer was put at the interface by hand. The potentials have no explicit long-range electrostatics. PET-MAD's energies favour large dipoles more than r²SCAN's do, so it probably exaggerates differences between layers. The slab's free faces can set its gap. The melt's height is fixed by an assumed volume for each oxide, which the added thickness mostly repeats.", "note": "This is one small glass. Its step scatters from glass to glass by 0.6 to 1.2 V, depending on the layer, so only the mean of many is a prediction. A state's shares are as the DFT code divides it among the atoms, and another division would give other shares.", "zero_of_the_shifts": "The blank only adds HfO₂ to HfO₂, which should shift nothing, yet its vacuum step lies 0.26 ± 0.05 V from that of the stack with no layer, for an unknown cause. So the zero of these shifts is unsure by about that much, and those from the blank were mostly more negative than the measured ones.", "threshold_shift_of_all_cells_V": {"mean": 0.137, "standard_error": 0.077, "cells": 126, "mean_from_the_stack_with_no_layer": 0.397}, "r2SCAN": {"vacuum_step_hafnia_less_silica_eV": -1.876, "slab_gap_eV": 3.884, "highest_filled_state_shares": {"O": 0.95, "Si": 0.01, "Hf": 0.01, "Al": 0.03, "Zr": 0.0}, "lowest_empty_state_shares": {"O": 0.4, "Si": 0.0, "Hf": 0.6, "Al": 0.0, "Zr": 0.0}, "threshold_shift_V": 0.6, "largest_force_left_eV_per_angstrom": 0.831, "dopants": {"Al": {"effective_coordination_number": 4.14, "oxygen_bond_angstrom": 1.791, "share_of_its_oxygens_on_Si": 0.33, "share_of_its_oxygens_on_Hf": 0.57}, "Zr": {"effective_coordination_number": 4.84, "oxygen_bond_angstrom": 2.078, "share_of_its_oxygens_on_Si": 0.2, "share_of_its_oxygens_on_Hf": 0.9}}, "Si_O_Si_bridges": 41, "oxygens_on_one_Si": 14, "O_O_bonds": 0}, "structure_from_the_learned_potentials": {"cell_angstrom": [10.5, 10.5, 29.0], "elements": "O O O O O O Si O Si Si Si O O O O O Si Si Si O O O O O O Si Si Si O O O Si O O O O Si O O O O Si O O O O Si Si O O Si Si O O Si O O O O O Si Si Si Si O O O Si O O O Si O O Hf O O Hf Hf Hf O O O Hf O O O O Hf O O O Hf O O Hf O O O O Hf O Hf O O Hf O O O O O O Hf Hf Hf O Hf Hf O O O Hf Hf O Hf O O O Hf O Hf O O O O O O O O Hf Hf O O Hf O O O O O Al Al O O O Al Al Zr O O Zr Al Al O O O", "tags": "010001100100101110101101100111011110100001101111011100001100000110101010222211121121122122122121222111221222211122111111122211121211212121222211111111111111111111111", "positions_angstrom": [[2.609, 7.785, 8.408], [6.118, 5.459, 11.678], [5.663, 5.964, 8.625], [4.306, 8.141, 6.46], [8.296, 1.01, 6.296], [6.238, 8.137, 11.881], [9.308, 9.636, 13.449], [8.242, 5.737, 7.62], [5.286, 4.387, 8.559], [8.561, 6.777, 14.299], [10.488, 8.053, 6.574], [6.395, 3.799, 7.549], [5.66, 1.934, 14.592], [2.153, 3.563, 5.84], [5.54, 3.655, 9.969], [0.95, 9.602, 9.859], [3.278, 1.902, 11.055], [8.825, 5.439, 6.134], [1.232, 8.064, 9.31], [3.838, 4.085, 7.897], [4.302, 1.129, 10.052], [2.703, 9.269, 13.144], [0.274, 1.742, 6.13], [8.151, 4.009, 10.781], [3.866, 7.428, 14.988], [6.728, 1.001, 6.627], [0.624, 3.317, 6.374], [4.628, 8.404, 16.012], [7.642, 6.88, 9.998], [9.961, 1.377, 10.854], [6.477, 1.127, 8.254], [5.528, 0.376, 9.33], [4.144, 2.286, 12.386], [6.603, 10.332, 10.389], [6.616, 2.762, 12.23], [6.797, 8.0, 7.644], [1.342, 3.252, 9.367], [1.538, 8.068, 6.056], [9.853, 0.628, 8.324], [2.889, 5.972, 6.384], [6.051, 10.086, 6.203], [1.809, 0.11, 13.14], [1.439, 1.632, 9.214], [4.785, 4.361, 5.48], [6.047, 0.218, 12.849], [2.756, 3.292, 10.317], [5.545, 1.824, 13.007], [0.264, 0.587, 9.664], [9.567, 6.902, 5.836], [0.46, 4.157, 10.387], [6.802, 9.664, 11.819], [7.078, 6.771, 11.549], [9.976, 4.324, 5.804], [4.895, 9.647, 8.524], [7.15, 6.618, 8.437], [6.222, 2.207, 5.643], [0.256, 10.124, 13.012], [1.186, 6.982, 10.506], [7.487, 4.775, 5.371], [0.604, 3.731, 7.928], [3.409, 4.463, 6.363], [5.507, 8.925, 7.206], [6.265, 3.812, 5.929], [6.586, 3.99, 11.163], [2.129, 0.977, 11.75], [0.049, 7.833, 8.226], [8.572, 0.198, 14.387], [2.859, 7.511, 6.824], [8.199, 6.501, 12.711], [9.984, 9.557, 6.225], [8.38, 9.536, 12.104], [9.77, 0.587, 6.717], [8.89, 3.593, 21.615], [1.897, 8.844, 21.622], [7.14, 10.258, 22.101], [3.64, 1.198, 23.629], [0.931, 3.771, 15.273], [3.959, 0.847, 18.215], [1.963, 3.404, 19.455], [5.392, 2.345, 23.203], [2.612, 1.941, 17.185], [5.278, 4.947, 17.961], [3.645, 8.889, 23.58], [10.167, 0.651, 18.232], [8.903, 6.808, 17.883], [1.893, 6.122, 21.813], [7.143, 6.449, 23.625], [3.666, 4.842, 19.972], [7.141, 5.008, 22.099], [1.892, 3.594, 21.618], [7.565, 4.306, 16.476], [5.395, 3.591, 21.616], [3.641, 10.257, 22.104], [7.101, 9.943, 20.012], [8.891, 8.842, 21.619], [6.824, 0.408, 15.186], [0.143, 6.448, 23.627], [5.39, 0.871, 21.815], [7.142, 1.199, 23.625], [1.931, 1.072, 14.444], [0.222, 5.972, 18.259], [8.992, 2.914, 13.808], [8.891, 2.346, 23.2], [3.643, 3.64, 23.574], [2.022, 4.831, 17.996], [1.894, 7.593, 23.205], [1.892, 0.872, 21.814], [0.141, 1.2, 23.627], [3.644, 6.447, 23.625], [5.752, 1.885, 18.593], [0.112, 7.465, 19.678], [5.079, 7.418, 17.311], [0.142, 10.259, 22.103], [3.642, 5.008, 22.099], [8.7, 8.371, 19.467], [6.915, 7.375, 19.3], [5.375, 3.603, 19.481], [3.622, 6.098, 18.295], [0.152, 10.033, 20.019], [1.233, 8.027, 15.201], [0.388, 2.224, 19.381], [5.393, 7.594, 23.201], [1.892, 2.345, 23.203], [0.141, 8.89, 23.578], [5.416, 8.664, 19.459], [3.496, 10.085, 19.777], [5.614, 10.047, 18.024], [8.892, 0.869, 21.812], [1.743, 8.738, 19.52], [5.39, 8.842, 21.616], [9.064, 3.457, 19.489], [8.702, 9.747, 18.06], [5.393, 6.12, 21.81], [0.21, 4.808, 19.992], [7.139, 8.891, 23.575], [3.592, 2.31, 19.635], [7.142, 3.642, 23.577], [3.646, 7.547, 19.657], [0.139, 3.641, 23.574], [0.142, 5.009, 22.1], [8.892, 7.594, 23.204], [8.893, 6.121, 21.813], [1.202, 9.829, 17.791], [9.498, 3.07, 11.858], [7.53, 1.234, 16.75], [0.131, 4.56, 12.636], [8.461, 1.652, 19.074], [10.383, 1.73, 16.5], [9.754, 4.234, 17.748], [2.436, 7.749, 13.971], [1.52, 2.119, 15.775], [9.633, 5.65, 14.883], [7.318, 6.769, 15.343], [5.863, 9.22, 15.428], [7.129, 0.6, 18.401], [1.022, 5.584, 11.499], [9.192, 3.374, 15.732], [3.497, 9.445, 16.671], [9.264, 8.221, 14.232], [7.059, 6.049, 17.176], [0.694, 5.138, 14.185], [1.864, 8.736, 16.581], [7.241, 4.382, 19.855], [1.885, 7.351, 17.795], [1.78, 6.224, 13.186]]}, "structure_after_r2SCAN": {"cell_angstrom": [10.5, 10.5, 29.0], "elements": "O O O O O O Si O Si Si Si O O O O O Si Si Si O O O O O O Si Si Si O O O Si O O O O Si O O O O Si O O O O Si Si O O Si Si O O Si O O O O O Si Si Si Si O O O Si O O O Si O O Hf O O Hf Hf Hf O O O Hf O O O O Hf O O O Hf O O Hf O O O O Hf O Hf O O Hf O O O O O O Hf Hf Hf O Hf Hf O O O Hf Hf O Hf O O O Hf O Hf O O O O O O O O Hf Hf O O Hf O O O O O Al Al O O O Al Al Zr O O Zr Al Al O O O", "tags": "010001100100101110101101100111011110100001101111011100001100000110101010222211121121122122122121222111221222211122111111122211121211212121222211111111111111111111111", "positions_angstrom": [[2.609, 7.785, 8.408], [6.195, 5.541, 11.678], [5.663, 5.964, 8.625], [4.306, 8.141, 6.46], [8.296, 1.01, 6.296], [6.345, 8.169, 11.915], [9.471, 9.611, 13.291], [8.242, 5.737, 7.62], [5.286, 4.387, 8.559], [8.86, 6.756, 14.17], [10.488, 8.053, 6.574], [6.395, 3.799, 7.549], [5.591, 1.745, 14.686], [2.153, 3.563, 5.84], [5.51, 3.694, 10.001], [1.008, 9.652, 9.797], [3.356, 1.88, 11.036], [8.825, 5.439, 6.134], [1.242, 8.12, 9.274], [3.838, 4.085, 7.897], [4.407, 1.125, 10.081], [2.958, 9.073, 12.664], [0.274, 1.742, 6.13], [8.084, 3.921, 10.69], [4.172, 7.349, 14.696], [6.728, 1.001, 6.627], [0.624, 3.317, 6.374], [5.065, 8.434, 15.486], [7.683, 6.898, 9.971], [10.09, 1.46, 10.799], [6.477, 1.127, 8.254], [5.577, 0.345, 9.326], [4.131, 2.192, 12.443], [6.663, 10.293, 10.356], [6.513, 2.968, 12.423], [6.797, 8.0, 7.644], [1.442, 3.229, 9.301], [1.538, 8.068, 6.056], [9.853, 0.628, 8.324], [2.889, 5.972, 6.384], [6.051, 10.086, 6.203], [2.003, -0.141, 12.876], [1.518, 1.625, 9.079], [4.785, 4.361, 5.48], [6.302, 0.334, 12.819], [2.829, 3.241, 10.286], [5.558, 1.846, 13.069], [0.332, 0.627, 9.606], [9.567, 6.902, 5.836], [0.607, 4.153, 10.344], [6.936, 9.674, 11.787], [7.189, 6.817, 11.541], [9.976, 4.324, 5.804], [4.895, 9.647, 8.524], [7.15, 6.618, 8.437], [6.222, 2.207, 5.643], [0.436, 9.941, 12.78], [1.179, 7.085, 10.484], [7.487, 4.775, 5.371], [0.604, 3.731, 7.928], [3.409, 4.463, 6.363], [5.507, 8.925, 7.206], [6.265, 3.812, 5.929], [6.553, 4.036, 11.197], [2.188, 0.926, 11.623], [0.049, 7.833, 8.226], [8.797, 0.266, 14.172], [2.859, 7.511, 6.824], [8.374, 6.528, 12.621], [9.984, 9.557, 6.225], [8.523, 9.509, 11.967], [9.77, 0.587, 6.717], [9.334, 3.912, 21.008], [2.341, 9.163, 21.015], [7.584, 10.577, 21.494], [4.084, 1.517, 23.022], [1.346, 3.6, 14.574], [4.456, 1.199, 17.507], [2.356, 3.725, 18.804], [5.836, 2.664, 22.596], [2.996, 2.183, 16.634], [5.612, 5.164, 17.384], [4.09, 9.208, 22.974], [10.679, 0.924, 17.866], [9.345, 6.98, 17.515], [2.337, 6.441, 21.206], [7.587, 6.768, 23.018], [4.077, 5.145, 19.403], [7.586, 5.327, 21.492], [2.337, 3.913, 21.011], [8.172, 4.282, 17.031], [5.839, 3.91, 21.01], [4.085, 10.576, 21.497], [7.443, 10.336, 19.393], [9.336, 9.161, 21.012], [7.052, 0.337, 15.03], [0.587, 6.768, 23.02], [5.834, 1.19, 21.208], [7.586, 1.518, 23.018], [2.243, 0.607, 14.321], [0.739, 6.256, 17.527], [9.086, 3.023, 13.657], [9.335, 2.665, 22.593], [4.087, 3.959, 22.968], [2.54, 5.154, 17.353], [2.338, 7.912, 22.598], [2.336, 1.191, 21.207], [0.585, 1.519, 23.02], [4.088, 6.766, 23.018], [6.227, 2.181, 18.048], [0.646, 7.755, 19.019], [5.554, 7.74, 16.96], [0.586, 10.578, 21.496], [4.086, 5.327, 21.492], [9.238, 8.627, 18.914], [7.374, 7.719, 18.832], [5.778, 3.879, 18.928], [4.056, 6.427, 17.77], [0.609, 10.231, 19.467], [1.577, 8.158, 14.809], [0.833, 2.51, 18.937], [5.837, 7.913, 22.594], [2.336, 2.664, 22.596], [0.585, 9.209, 22.971], [5.875, 9.048, 18.786], [4.102, 10.409, 19.064], [6.275, 10.442, 17.124], [9.336, 1.188, 21.206], [2.274, 8.987, 18.921], [5.834, 9.162, 21.009], [9.431, 3.895, 18.776], [9.162, 10.064, 17.56], [5.837, 6.439, 21.203], [0.629, 5.164, 19.338], [7.584, 9.21, 22.968], [4.024, 2.639, 18.954], [7.586, 3.961, 22.97], [4.132, 7.875, 19.168], [0.583, 3.96, 22.967], [0.586, 5.328, 21.493], [9.337, 7.913, 22.597], [9.337, 6.44, 21.206], [1.76, 10.164, 17.273], [9.581, 3.217, 11.712], [8.066, 1.686, 16.18], [-0.091, 4.932, 12.433], [8.954, 2.011, 18.537], [10.796, 1.747, 16.039], [10.584, 4.35, 17.09], [2.744, 7.607, 13.618], [1.884, 2.09, 15.25], [10.06, 5.813, 14.828], [7.612, 6.48, 15.184], [6.382, 8.984, 14.771], [7.648, 0.99, 17.882], [1.118, 5.64, 11.348], [9.361, 3.172, 15.588], [4.046, 9.657, 16.018], [9.384, 8.274, 14.191], [7.46, 6.168, 17.112], [0.9, 5.101, 13.895], [2.335, 9.13, 15.964], [7.607, 4.859, 19.33], [2.427, 7.692, 17.234], [2.074, 6.078, 12.916]]}, "run_times": ["melt and quench of 2 cells with the learned potential PET-MAD, 64 runs (165 atoms): 2,112 to 6,407 s each on 4 vCPUs (AMD EPYC, Intel Xeon).", "r²SCAN relaxation, 128 runs (165 atoms): 99 to 1,020 s each on 16 vCPUs (AMD EPYC, Intel Xeon).", "HSE06 single point, 3 runs (165 atoms): 383 to 416 s each on 16 vCPUs (AMD EPYC)."]}